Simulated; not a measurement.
{"material": "perovskite CaTiO₃ with 1 La for Ca and 1 Sc for Ti in 8 formula units, with its cations in a quasi-random order, stress-free", "wanted": "its permittivity, soft modes and gap, as a capacitor's dielectric", "series": ["perovskite ATiO₃ with 1 La for A and 1 Sc for Ti in 8 formula units, with its cations in a quasi-random order, stress-free: A changes", "perovskite CaTiO₃ with 1 La for Ca and 1 M for Ti in 8 formula units, with its cations in a quasi-random order, stress-free: M changes", "perovskite CaTiO₃ with 1 La for Ca in 8 formula units, made neutral, with its cations in a quasi-random order, stress-free: what makes it neutral changes", "perovskite CaTiO₃ with n times 1 La for Ca and 1 Sc for Ti, with its cations in a quasi-random order, stress-free: the share changes", "perovskite CaTiO₃ with 1 M for Ca and 1 Sc for Ti in 8 formula units, with its cations in a quasi-random order, stress-free: M changes"], "method": "Plane-wave PAW DFT in VASP 6.6.1 (a patched build, r10), at 0 K and without spin, in a neutral periodic cell, Ca₇LaTi₇ScO₂₄. It has a cutoff of 600 eV, mostly the GW potentials, a correction for Pulay stress, and 8 k-points, moved a quarter of a step off Γ. Its cations' order is the one in that cell whose pair correlations are nearest to a random alloy's. The learned potential PET-MAD searched for distortions from 34 shaken starts, and PBEsol relaxed its lowest 3 minima and went on from the lowest. Each functional relaxed the atoms and the lattice itself, and went on downhill wherever a vibration at Γ was unstable, alone or with a strain, whose stiffness was taken from the learned potential. So only distortions with this cell's period were tried. Force constants are by central differences: along all 117 directions in PBEsol, and along the soft and polar ones (20 in r²SCAN+rVV10 and 28 in the LDA) in the others, with PBEsol's between the rest. Optical permittivities and Born charges are by perturbation theory, which VASP doesn't have for meta-GGAs. So each permittivity that is labelled r²SCAN+rVV10 has that functional's structure and forces, but PBEsol's optical part and Born charges on that structure. For fields of 1 MV/cm, the atoms are relaxed at fixed strain under the field's forces on their zero-field Born charges, with the symmetry that the field leaves. Gaps are on a finer mesh through Γ. A hybrid's is for the r²SCAN+rVV10 structure, as PBEsol's gap there plus the hybrid's change from it on a coarse mesh. The dielectric-dependent hybrid is PBE0 with its share of exact exchange set to 1 over PBEsol's mean optical permittivity there.", "definitions": "Permittivities are relative and at fixed strain, for one domain with classical ions at 0 K, and have no part from moving walls, hopping defects or carriers. a, b and c are the conventional axes of the ideal perovskite structure, as this cell deforms them. Where it shears them, values along a, b and c are along the three perpendicular directions that lie nearest to them. A mean is a third of the trace. A numerical range is for every force constant being 0.1 eV/Å² stiffer or softer, and a permittivity is given as over a value where a direction that carries a dipole is too flat to resolve. The permittivity between two fields is the change in electric displacement over the change in field, each applied to the relaxed cell. An axis's soft mode is the lowest transverse vibration that gives at least a tenth of the ions' permittivity along it, or else the one that gives most. Where several give about a tenth, a slight change in the forces can change which that is. A negative frequency is an imaginary one. A polar distortion is one that allows a polarisation which the ions on their ideal sites wouldn't, and may be only a dopant's off-centring. Shifts are from the nearest ideal sites, less the anions' mean shift. Their polarisation has no part from the electrons, and includes that of the atoms that move around a dopant or vacancy, which isn't ferroelectricity. Space groups hold within 0.012 Å, and coordinations are Hoppe's effective ones. A cell's framework is the bonds of the cations on Ti's sites, up to 1.3 times each one's mean length. The cell counts as its phase while it keeps most of the ideal framework's bonds, gains few others, and keeps roughly its shape, so it may be tilted, distorted, or rebuilt around a dopant.", "known_errors": ["Against measurements, where the first method is judged by marks that were set beforehand. In these checks alone, a cell with any polar distortion counts as having a 1/ε of 0, since none of the measured crystals is ferroelectric.", "1/ε of titanates and KTaO₃ at room temperature, in r²SCAN+rVV10, PBEsol and the LDA: 5 values are off by a mean 46%, 61% and 32%, or with signs −43%, −61% and −12% (mark 20%). That misses. Scored again afterwards, with each polar cell's own permittivity: 5 values are off by a mean 36%, 42% and 32%, or with signs −33%, −41% and −12%.", "1/ε of rutile, titanates and BaZrO₃ under 50 K, in r²SCAN+rVV10, PBEsol and the LDA: 6 values are off by a mean 32%, 49% and 31%, or with signs −27%, −49% and −2.7% (mark 20%). That misses.", "1/ε between undoped oxides or their axes, in r²SCAN+rVV10, PBEsol and the LDA: 20 changes are off by 23%, 24% and 26% of their mean size (mark 50%); the sign is right in 20, 20 and 20 of 20 (mark 80%). That passes. Scored again afterwards, with each polar cell's own permittivity: 20 changes are off by 24%, 26% and 26% of their mean size; the sign is right in 20, 19 and 20 of 20.", "1/ε with doping or alloying, in rutile, perovskites and MgO, where Al in rutile has only a sign, in r²SCAN+rVV10, PBEsol and the LDA: 7 changes are off by 132%, 122% and 136% of their mean size (mark 50%); the sign is right in 8, 5 and 7 of 10 (mark 80%). That misses. Scored again afterwards, with each polar cell's own permittivity: 7 changes are off by 62%, 72% and 63% of their mean size; the sign is right in 8, 6 and 7 of 10.", "Whether a crystal, alloy or strained film is ferroelectric when cold, in r²SCAN+rVV10, PBEsol and the LDA: it's right in 17, 15 and 17 of 19 (mark 80%). That passes.", "SrTiO₃'s permittivity between ±1 MV/cm at room temperature, from a fit that is probably extrapolated, and which of two directions in rutile a field lowers more, in r²SCAN+rVV10, PBEsol and the LDA: 1 value is off by 39%, 54% and 17%, or with signs 39%, 54% and 17% (mark 30%); the sign is right in 1, 1 and 1 of 1 (mark 100%). That misses.", "Undoped oxides' soft modes at room temperature, in r²SCAN+rVV10, PBEsol and the LDA: 11 values are off by a mean 17%, 27% and 15%, or with signs −14%, −27% and −9% (mark 15%). That misses.", "Undoped oxides' lattice constants at room temperature, in r²SCAN+rVV10, PBEsol and the LDA: 12 values are off by a mean 0.2%, 0.3% and 1.2%, or with signs −0.2%, −0.3% and −1.2% (mark 0.5%). That passes.", "Undoped oxides' optical permittivity, which for the first method is PBEsol's on its structure, in r²SCAN+rVV10, PBEsol and the LDA: 7 values are off by a mean 15%, 16% and 15%, or with signs 15%, 16% and 15% (mark 10%). That misses.", "Undoped oxides' gaps, mostly optical ones, in HSE06, the dielectric-dependent hybrid, r²SCAN+rVV10, PBEsol and the LDA: 18 values are off by a mean 8%, 6%, 29%, 42% and 40%, or with signs −2.6%, 3.0%, −29%, −42% and −40% (mark 10%); 11 changes are off by 38%, 20%, 38%, 48% and 43% of their mean size (mark 50%); the sign is right in 10, 11, 10, 9 and 10 of 11 (mark 80%). That passes.", "Undoped CaTiO₃'s permittivity in r²SCAN+rVV10 is about 290 to 590 along its axes, against a measured 170 at room temperature (quoted by Železný and others).", "A ferroelectric cell's permittivity is that of one frozen domain. So a dopant or strain that makes it more polar can lower it here, and yet raise it at room temperature, by bringing the Curie point nearer. No such permittivity has a check against measurements.", "A finer k-mesh moved a soft mode's force constant by up to 0.1 eV/Å² in rutile, anatase and SrTiO₃, which is about 3% of a permittivity of 100, and 30% of one of 1,000. Equivalent axes can differ by as much. Four cases were repeated whole on finer meshes, which moved their gaps by under 1%.", "In the first 63 repeats in Quantum ESPRESSO, with other potentials, PBEsol's 1/ε differed by a median 3%. Soft crystals differed more: KTaO₃'s permittivity was about 330 here and 2,500 there, and BaO's 109 and 75.", "A doped cell is one arrangement, and not an average over them. So the arrangement, and the cell's shape, can decide the sign of a change, and of a trend with the share.", "The learned potential slightly favours polar forms. Of the first 135 cells that were searched again from another seed, two ended lower, by 1 and 4 meV per formula unit. "], "doubts": ["Some of these results are doubtful; see the notes after them."], "principal_static_permittivities": {"PBEsol": [123, 142, 289], "LDA": [156, 203, 362]}, "optical_permittivity_along_a_b_c": {"PBEsol": [5.92, 5.94, 5.88], "LDA": [6.07, 6.02, 5.98]}, "along b (the most polarisable axis in PBEsol)": {"static_permittivity's_numerical_range": {"PBEsol": [234, 353], "LDA": [177, 241]}, "permittivity_between_fields_of_±1_MV_per_cm": {"PBEsol": 157, "LDA": 121}, "polarisation_gained_in_each_field_uC_per_cm2": {"PBEsol": [11.94, 15.71], "LDA": [10.58, 10.72]}, "energy_stored_in_each_field_J_per_cm3": {"PBEsol": [5.14, 4.58], "LDA": [4.5, 4.48]}}, "its_share_of_the_ions'_permittivity": {"PBEsol": [0.12, 0.56, 0.23], "LDA": [0.22, 0.19, 0.33]}, "the_cell's_lowest_and_highest_optical_vibration_per_cm": {"PBEsol": [53, 785]}, "gap_eV": {"PBEsol": 2.34, "LDA": 2.26, "HSE06": 3.88, "dielectric-dependent hybrid": 3.86}, "dielectric-dependent_hybrid's_share_of_exact_exchange": 0.168, "space_group": {"r²SCAN+rVV10": "P1, with a polar distortion", "PBEsol": "P1, with a polar distortion", "LDA": "P1, with a polar distortion"}, "a_b_c_A": {"PBEsol": [3.841, 3.827, 3.844], "LDA": [3.8, 3.791, 3.806]}, "angles_deg": {"PBEsol": [89.9, 91.1, 90.1], "LDA": [89.9, 91.2, 90.1]}, "volume_per_formula_unit_A3": {"PBEsol": 56.5, "LDA": 54.82}, "polarisation_of_the_ions'_shifts_by_formal_charges_uC_per_cm2": {"PBEsol": 7.4, "LDA": 1.5}, "changes": {"from": "perovskite CaTiO₃, stress-free", "the permittivity between fields of ±1 MV/cm along the most polarisable axis": {"PBEsol": -51.0, "LDA": -28.0, "methods_agree_on_the_sign": "yes"}, "the gap, in eV": {"PBEsol": -0.09, "LDA": -0.16, "HSE06": -0.09, "dielectric-dependent hybrid": 0.0, "methods_agree_on_the_sign": "too close to tell"}}, "notes_on_the_results": {"doubts": ["In r²SCAN+rVV10 and PBEsol a vibration that carries a dipole is so soft that the static permittivity along b (the most polarisable axis in PBEsol) is uncertain by more than 20%.", "The functionals differ more than twofold on the polarisation of its ions' shifts, so their static permittivities are for different states.", "In PBEsol a field of 1 MV/cm seems to switch the cell to another polarisation or form, which may even lie slightly lower, so the permittivity between the fields includes that jump, and may not be reversible.", "In r²SCAN+rVV10, PBEsol and the LDA the cell is polar, so its permittivity may be a frozen ferroelectric's, and far from that at room temperature."]}, "run_times": ["a search with the learned potential PET-MAD, 3 runs (20 to 40 atoms): 70 to 296 s each on 16 vCPUs (AMD EPYC).", "PBEsol relaxation in VASP, 4 runs (40 atoms): 452 to 1,020 s each on 32 vCPUs (AMD EPYC, Intel Xeon).", "PBEsol forces on displaced atoms in VASP, 13 runs (40 atoms): 1,709 to 3,806 s each on 32 vCPUs (AMD EPYC).", "r²SCAN+rVV10 relaxation in VASP (40 atoms): 1,284 s on 32 vCPUs (AMD EPYC).", "PBEsol permittivity and Born charges by perturbation theory in VASP, 2 runs (40 atoms): 2,615 to 2,919 s each on 32 vCPUs (AMD EPYC).", "r²SCAN+rVV10 forces on displaced atoms in VASP, 8 runs (40 atoms): 839 to 1,441 s each on 32 vCPUs (AMD EPYC, Intel Xeon).", "r²SCAN+rVV10 relaxation under constant forces in VASP, 6 runs (40 atoms): 1,183 to 2,268 s each on 32 vCPUs (AMD EPYC, Intel Xeon).", "r²SCAN+rVV10 levels on a fine mesh in VASP (40 atoms): 935 s on 32 vCPUs (Intel Xeon).", "PBEsol relaxation under constant forces in VASP, 2 runs (40 atoms): 563 to 1,256 s each on 32 vCPUs (AMD EPYC, Intel Xeon).", "PBEsol levels on a fine mesh in VASP, 2 runs (40 atoms): 334 to 732 s each on 32 vCPUs (AMD EPYC, Intel Xeon).", "LDA relaxation in VASP (40 atoms): 709 s on 32 vCPUs (AMD EPYC).", "LDA forces on displaced atoms in VASP, 4 runs (40 atoms): 1,080 to 2,202 s each on 32 vCPUs (AMD EPYC).", "LDA permittivity and Born charges by perturbation theory in VASP (40 atoms): 2,732 s on 32 vCPUs (AMD EPYC).", "LDA relaxation under constant forces in VASP, 2 runs (40 atoms): 610 to 817 s each on 32 vCPUs (AMD EPYC).", "LDA levels on a fine mesh in VASP (40 atoms): 613 s on 32 vCPUs (AMD EPYC).", "HSE06 single point in VASP, 3 runs (20 to 40 atoms): 379 to 1,375 s each on 32 vCPUs (AMD EPYC).", "dielectric-dependent hybrid single point in VASP (40 atoms): 913 s on 32 vCPUs (AMD EPYC).", "PBEsol relaxation in VASP, 4 runs (20 atoms): 103 to 726 s each on 16 vCPUs (AMD EPYC, Intel Xeon).", "PBEsol forces on displaced atoms in VASP, 4 runs (20 atoms): 582 to 1,097 s each on 16 vCPUs (AMD EPYC).", "r²SCAN+rVV10 relaxation in VASP, 2 runs (20 atoms): 630 to 643 s each on 16 vCPUs (AMD EPYC, Intel Xeon).", "PBEsol permittivity and Born charges by perturbation theory in VASP, 2 runs (20 atoms): 872 to 2,696 s each on 16 vCPUs (AMD EPYC).", "r²SCAN+rVV10 forces on displaced atoms in VASP, 5 runs (20 atoms): 498 to 1,093 s each on 16 vCPUs (AMD EPYC, Intel Xeon).", "LDA relaxation in VASP, 2 runs (20 atoms): 141 to 294 s each on 16 vCPUs (AMD EPYC).", "LDA forces on displaced atoms in VASP, 3 runs (20 atoms): 151 to 623 s each on 16 vCPUs (AMD EPYC).", "PBEsol levels on a fine mesh in VASP, 2 runs (20 atoms): 107 to 169 s each on 16 vCPUs (AMD EPYC, Intel Xeon)."]}